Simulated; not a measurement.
{"formula": "BaPt5Ge2", "space_group": "Immm", "property": "Bader charges", "method": {"name": "r²SCAN, with Bader's analysis of the density", "program": "our DFT code", "known_error": "In our tests on over 100 crystals, our DFT code's and VASP's mean charges of an element differed by 0.01 e in the median, and by about 0.3 e at most, in perchlorates, where our DFT code's match a calculation with all the electrons."}, "notes": ["Sites are numbered by element in the order of the structure's list, and are given only where an element's atoms differ by 0.05 e or more.", "A Bader charge is not an oxidation state: in a salt it's usually smaller, and in an alloy it also counts how the atoms share the space.", "Our own script averages the atoms' charges, and gives any maximum of the density on a bond between two like atoms of a non-metal or metalloid to those atoms.", "Electrons between the atoms, as in an electride, count as an atom's unless the density has a maximum there.", "The values leave out spin–orbit coupling."], "values": {"mean_charges_e": {"Ba": 1.31, "Pt": -0.5, "Ge": 0.6}, "charges_of_unlike_sites_e": {"Pt1": -0.44, "Pt2": -0.52}, "mean_basin_volumes_Å3": {"Ba": 22.5, "Pt": 19.8, "Ge": 12.8}}, "structure": {"cell": {"a": 4.049, "b": 7.23, "c": 10.042}, "sites": [["Ba", "2a", 0, 0, 0], ["Pt", "2d", 0.5, 0, 0.5], ["Pt", "8l", 0, 0.1921, 0.3487], ["Ge", "4j", 0.5, 0, 0.2558]], "relaxed_in": "r²SCAN", "starting_structure": "a calculated one from the Open Quantum Materials Database"}, "ground_state": {"method": "r²SCAN", "program": "our DFT code", "energy_above_hull_meV_per_atom": 29, "magnetic_order": "none"}, "run_times": {"this_property": ["Our DFT code, r²SCAN single point with Bader charges (8 atoms, 576 k-points): 34 s on 4 vCPUs (AMD EPYC)."]}}